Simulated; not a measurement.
{"formula": "C16H30Cl4N4O2U", "space_group": "P-1", "property": "band gap", "method": {"name": "HSE06, without phonons or spin–orbit coupling, but for the values that name the coupling", "program": "dft", "known_error": ""}, "notes": ["The change that spin–orbit coupling makes to the gap is from HSE06 made self-consistent with it.", "Coordinates of k are in the reciprocal axes of the conventional cell."], "structure": {"cell": {"a": 8.848, "b": 8.781, "c": 8.891, "alpha": 75.56, "beta": 68.03, "gamma": 64.43}, "sites": [["N", "2i", 0.224, 0.291, 0.2103], ["N", "2i", 0.2583, 0.078, 0.3964], ["H", "2i", 0.1477, 0.3508, 0.003], ["H", "2i", 0.158, 0.5301, 0.7511], ["H", "2i", 0.145, 0.5234, 0.0758], ["H", "2i", 0.1674, 0.9069, 0.5781], ["H", "2i", 0.1927, 0.4799, 0.3441], ["H", "2i", 0.2351, 0.2038, 0.5855], ["H", "2i", 0.2665, 0.0459, 0.1609], ["H", "2i", 0.3169, 0.5622, 0.5691], ["H", "2i", 0.3203, 0.8226, 0.3925], ["H", "2i", 0.3394, 0.3537, 0.6613], ["H", "2i", 0.3547, 0.6198, 0.8163], ["H", "2i", 0.3931, 0.8689, 0.5325], ["H", "2i", 0.4688, 0.2348, 0.9051], ["H", "2i", 0.481, 0.3779, 1.0024], ["H", "2i", 0.4581, 0.5377, 0.292], ["U", "1a", 0, 0, 0], ["C", "2i", 0.2193, 0.3907, 0.052], ["C", "2i", 0.2156, 0.3489, 0.3446], ["C", "2i", 0.2367, 0.215, 0.4617], ["C", "2i", 0.2514, 0.1263, 0.2438], ["C", "2i", 0.2988, 0.4838, 0.6859], ["C", "2i", 0.2869, 0.9075, 0.4802], ["C", "2i", 0.4049, 0.4908, 0.7836], ["C", "2i", 0.4045, 0.3654, 0.9373], ["O", "2i", 0.0469, 0.826, 0.8987], ["Cl", "2i", 0.1259, 0.7886, 0.2353], ["Cl", "2i", 0.32, 0.0073, 0.8404]], "relaxed_in": "r²SCAN+rVV10", "starting_structure": "a measured one from the Crystallography Open Database"}, "values": {"band_gap_eV": 3.94, "gap_type": "direct", "valence_top_at": "zone-boundary point k = (0.5, 0.5, 0.5)", "conduction_bottom_at": "zone-boundary point k = (0.5, 0.5, 0.5)", "least_direct_gap_eV": 3.94, "band_gap_with_spin_orbit_eV": 3.67, "least_direct_gap_with_spin_orbit_eV": 3.67}, "ground_state": {"method": "r²SCAN+rVV10", "program": "dft", "energy_above_hull_meV_per_atom": 153, "band_gap_eV": 2.52, "band_gap_with_spin_orbit_eV": 2.34, "magnetic_order": "none"}, "notes_on_the_results": {"notes": ["The conduction bands are as low at the zone-boundary point k = (0.5, 0, 0.5), to within 0.01 eV.", "A uranyl group also absorbs light from about 2.5 eV (Skrodzki et al., 2018, Sci. Rep. 8, 11629), by an excitation within the group, which a band gap leaves out."]}, "run_times": {"this_property": ["HSE06 single point with band energies (57 atoms, 3×3×3 k-mesh, bands at 8 k-points): 8.1 min on 32 vCPUs (Intel Xeon).", "HSE06 single point with band energies (57 atoms, 8 k-points, bands at 2 k-points): 2.2 min on 16 vCPUs (AMD EPYC).", "HSE06+SOC single point with band energies (57 atoms, 8 k-points, bands at 2 k-points): 12 min on 32 vCPUs (Intel Xeon).", "Together these used 11 vCPU-hours."]}}